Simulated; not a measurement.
{"formula": "Sr2PuBr6", "space_group": "C2/m", "property": "relaxed structure and formation energy", "method": {"name": "r²SCAN+rVV10", "program": "dft", "known_error": "On compounds of Pa to Cm in our tests, with or without rVV10, it missed over 50 measured formation enthalpies by 0.07 to 0.08 eV per atom and 147 volumes by 2.2% on average."}, "notes": ["A learned potential took the relaxation's first steps, and DFT finished it. No distortion of lower symmetry was looked for, except any that an order of spins or orbitals brings, so the crystal may be unstable against one.", "The values with spin–orbit coupling rest on a further run, with no atom moved and the spins started along c. All the others leave it out. With Pa to Cm we haven't tested the coupling's effect on the formation energy against measurement, and it can differ much between functionals and between programs.", "The hull is built from a list of measured and predicted phases of these elements, in the same method. Most of those were relaxed by a learned potential and then loosely by DFT, which in a few left the potential's cell as it was.", "In our tests the cohesive energies of Th to Cm missed by up to 1 eV per atom.", "The density takes Pu's mass number as 244.", "A label such as Br1 counts that element's sites, in the structure's order.", "Our list of phases has no other structure of this formula, so none was compared.", "A partly filled 5f shell has several states in r²SCAN, and a calculation can end in one that is up to 0.1 eV per atom above the lowest, with another gap and another ranking of the magnetic orders. In our tests, r²SCAN put plutonium's dihalides, Pu₂Cl₅ and Pu₂Br₅ 50 to 150 meV per atom below mixtures of the metal and the trihalide. That is doubtful, since a study of the phase diagram of Pu and PuCl₃ found no lower chloride (Los Alamos report LADC-5728).", "The moments on plutonium are the spins alone, without the orbital moment, which opposes the spin and is usually as large or larger. The real moments on plutonium, and their order, may be quite different, or they may vanish. With five 5f electrons plutonium's real moment is about 1 μB at most, and with six it is zero, so a larger spin here doesn't mean a larger real moment.", "Plutonium has no stable isotope, so this crystal is radioactive.", "With spin–orbit coupling a gap in r²SCAN+rVV10 is usually too narrow, so it needn't be nearer the real one than the gap without.", "r²SCAN+rVV10 can choose the wrong magnetic order, or give one to a crystal that really has none."], "caution": "Some of these results are doubtful; see the notes after them.", "structure": {"cell": {"a": 14.6, "b": 4.479, "c": 9.929, "beta": 95.83}, "sites": [["Sr", "4i", 0.3325, 0, 0.6697], ["Pu", "2a", 0, 0, 0], ["Br", "4i", 0.0256, 0, 0.305], ["Br", "4i", 0.309, 0, 0.3606], ["Br", "4i", 0.3606, 0, 0.9782]], "relaxed_in": "r²SCAN+rVV10", "before_relaxation": {"source": "a calculated one from the Alexandria database", "space_group": "C2/m", "cell": {"a": 15.199, "b": 4.513, "c": 11.183, "beta": 104.9}, "sites": [["Sr", "4i", 0.335, 0, 0.6694], ["Pu", "2a", 0, 0, 0], ["Br", "4i", 0.0229, 0, 0.2765], ["Br", "4i", 0.3067, 0, 0.3859], ["Br", "4i", 0.363, 0, 0.9528]]}}, "values": {"formation_energy_eV_per_atom": -2.152, "energy_above_hull_meV_per_atom": 69, "cohesive_energy_eV_per_atom": 3.98, "band_gap_eV": 0.21, "gap_is_direct": false, "least_direct_gap_eV": 0.24, "density_g_per_cm3": 4.62, "volume_Å3_per_atom": 35.89, "magnetic_order": "ferromagnetic", "kind_of_order_is_decided_in_this_method": false, "net_moment_μB_per_formula_unit": 6.0, "formation_energy_with_spin_orbit_eV_per_atom": -2.11, "band_gap_with_spin_orbit_eV": 0.0, "dimensions_of_bonding": 2, "is_polar": false, "nearest_neighbours_Å": {"Pu–Br": 3.01, "Sr–Br": 3.04}, "neighbours": {"Sr": "6 Br (4 at 3.04 and 2 at 3.05 Å) [SrBr₆ octahedron, angles 84 to 97°]", "Pu": "6 Br (2 at 3.01 and 4 at 3.02 Å) [PuBr₆ octahedron, angles 84 to 96°]", "Br1": "1 Pu at 3.01 Å and 2 Sr at 3.04 Å", "Br2": "3 Sr (2 at 3.04 and 1 at 3.05 Å)", "Br3": "2 Pu at 3.02 Å and 1 Sr at 3.05 Å"}, "lowest_mixture_of_other_formulas": [{"formula": "SrBr2", "space_group": "P4/n", "share_of_atoms": 0.667, "formation_energy_eV_per_atom": -2.424, "structure_is_from": "the Materials Project"}, {"formula": "Pu3Br7", "space_group": "P6_3mc", "share_of_atoms": 0.318, "formation_energy_eV_per_atom": -1.907, "structure_is_from": "Alexandria"}, {"formula": "Pu", "share_of_atoms": 0.016}], "energy_above_that_mixture_meV_per_atom": 69}, "notes_on_the_results": {"notes": ["Through its 6 Br, Sr shares edges with 4 Sr and 2 Pu. Through its 6 Br, Pu shares edges with 4 Sr and 2 Pu.", "The strongest bonds, judged by their lengths, form layers, and the shortest contact between those is Br–Br at 3.95 Å.", "The formation energy is relative to fcc Sr (ferromagnetic in r²SCAN+rVV10, unlike the real metal; the moments lower that metal by about 8 meV per Sr atom), distorted δ-Pu (not its usual form, antiferromagnetic in r²SCAN+rVV10, unlike the real metal) and solid Br₂.", "The magnetic order is undecided, since the lowest states are too close to rank with confidence.", "The band gap is indirect, from the zone-boundary point k = (0, 0, 0.5) to the zone-boundary point k = (1, 0, 0). Both edges of the gap belong to the majority spin. The least direct gap within one spin lies at the zone-boundary point k = (1, 0, 0). r²SCAN puts the filled 5f levels of plutonium too high and the empty ones too low, so the real gap may be much wider than r²SCAN's, as it was by 1.5 to 2 eV in our tests of three dioxides. Here k is in the reciprocal axes of the conventional cell.", "With spin–orbit coupling it has no gap, as the valence and conduction bands, of both spins together, touch."]}, "run_times": {"relaxation_and_ground_state": ["The learned potential PET-OMat, first guess at the structure, which DFT may not use (9 atoms): 8 s on 4 vCPUs (Intel Xeon).", "r²SCAN+rVV10 single point, 2 runs (9 atoms, spin-polarised): 64 s (48 k-points, light settings) and 2.3 min (30 k-points) on 4 vCPUs (Intel Xeon).", "r²SCAN+rVV10 single point, 14 runs (spin-polarised): from 14 s (9 atoms, 60 k-points, light settings) to 3.0 min (36 atoms, 32 k-points, light settings) on 16 vCPUs, summing to 10 min.", "r²SCAN+rVV10 relaxation, 5 runs (spin-polarised): from 35 s (9 atoms, 120 k-points, 2 steps) to 4.2 min (9 atoms, 60 k-points, 15 steps) on 16 vCPUs, summing to 8.6 min.", "r²SCAN+rVV10 single point with band energies, 3 runs (9 atoms, spin-polarised): from 39 s (48 k-points, bands at 11 k-points) to 92 s (150 k-points, bands at 10 k-points) on 16 vCPUs (Intel Xeon), summing to 3.3 min.", "r²SCAN+rVV10+SOC single point with band energies (9 atoms, 48 k-points, bands at 11 k-points): 3.0 min on 16 vCPUs (Intel Xeon).", "Together these used 7.0 vCPU-hours."]}}